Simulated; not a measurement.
{"formula": "Ni3Cu3In2", "space_group": "Pmmm", "property": "relaxed structure and formation energy", "method": {"name": "r²SCAN", "program": "dft", "known_error": "On alloys and other crystals with few anions or none in our tests, it missed measured formation enthalpies by 0.05 eV per atom and volumes by 1.5% on average. Its competing phases and elements may have used any of our builds. Put on one zero, their energies agreed within 0.13 meV per atom in nine of ten, but about one magnetic run in fifty ended in another state."}, "notes": ["A learned potential took the relaxation's first steps, and DFT finished it. No distortion of lower symmetry was looked for, except any that an order of spins or orbitals brings, so the crystal may be unstable against one.", "The hull is built from a list of measured and predicted phases of these elements, in the same method. Most of those were relaxed by a learned potential and then loosely by DFT, which in a few left the potential's cell as it was.", "In our tests the cohesive energies of 22 transition metals missed by 0.4 eV per atom on average, and a compound carries its elements' errors in proportion.", "The states at the Fermi level are averaged over about 0.1 eV.", "A label such as Ni1 counts that element's sites, in the structure's order.", "The formation energy is relative to ferromagnetic fcc Ni, fcc Cu and tetragonal In.", "Our list of phases has no other structure of this formula, so none was compared."], "structure": {"cell": {"a": 3.768, "b": 3.829, "c": 7.273}, "sites": [["Ni", "1a", 0, 0, 0], ["Ni", "1c", 0, 0, 0.5], ["Ni", "1f", 0.5, 0.5, 0], ["Cu", "1h", 0.5, 0.5, 0.5], ["Cu", "2r", 0, 0.5, 0.2456], ["In", "2s", 0.5, 0, 0.2458]], "relaxed_in": "r²SCAN", "before_relaxation": {"source": "a guess, made by putting other elements into a known structure and scaling its cell", "space_group": "Pmmm", "cell": {"a": 3.848, "b": 3.908, "c": 7.099}, "sites": [["Ni", "1a", 0, 0, 0], ["Ni", "1c", 0, 0, 0.5], ["Ni", "1f", 0.5, 0.5, 0], ["Cu", "1h", 0.5, 0.5, 0.5], ["Cu", "2r", 0, 0.5, 0.2559], ["In", "2s", 0.5, 0, 0.2487]]}}, "values": {"formation_energy_eV_per_atom": -0.038, "energy_above_hull_meV_per_atom": 73, "cohesive_energy_eV_per_atom": 3.84, "band_gap_eV": 0.0, "states_at_fermi_level_per_eV_per_atom": 0.34, "unenhanced_sommerfeld_coefficient_mJ_per_K2_per_mol_of_atoms": 0.79, "density_g_per_cm3": 9.44, "volume_Å3_per_atom": 13.12, "magnetic_order": "none", "dimensions_of_bonding": 3, "is_polar": false, "nearest_neighbours_Å": {"Ni–Cu": 2.6, "Ni–In": 2.6, "Cu–Cu": 2.64}, "neighbours": {"Ni1": "4 In at 2.60 Å, 4 Cu at 2.62 Å and 4 Ni at 2.69 Å [cuboctahedron]", "Ni2": "4 In at 2.64 Å and 8 Cu (4 at 2.66 and 4 at 2.69 Å) [cuboctahedron]", "Ni3": "4 Cu at 2.60 Å, 4 In at 2.62 Å and 4 Ni at 2.69 Å [cuboctahedron]", "Cu1": "4 Cu at 2.64 Å, 4 In at 2.66 Å and 4 Ni at 2.69 Å [cuboctahedron]", "Cu2": "6 Ni (2 at 2.60, 2 at 2.62 and 2 at 2.66 Å), 2 Cu at 2.64 Å and 4 In at 2.69 Å [cuboctahedron]", "In": "6 Ni (2 at 2.60, 2 at 2.62 and 2 at 2.64 Å) and 6 Cu (2 at 2.66 and 4 at 2.69 Å) [cuboctahedron]"}, "shortest_distances_of_other_pairs_Å": {"In–In": 3.57}, "lowest_mixture_of_other_formulas": [{"formula": "NiIn", "space_group": "P6/mmm", "share_of_atoms": 0.5, "formation_energy_eV_per_atom": -0.222, "structure_is_from": "the Materials Project"}, {"formula": "Cu", "share_of_atoms": 0.375}, {"formula": "Ni", "share_of_atoms": 0.125}], "energy_above_that_mixture_meV_per_atom": 73}, "notes_on_the_results": {"notes": ["No lower state came from starting with parallel or opposed spins."]}, "run_times": {"relaxation_and_ground_state": ["The learned potential PET-OMat, first guess at the structure, which DFT may not use (8 atoms): 10 s on 4 vCPUs (AMD EPYC).", "r²SCAN single point, 10 runs (8 atoms): from 9 s (294 k-points, light settings) to 19 s (810 k-points) on 4 vCPUs (AMD EPYC), summing to 2.4 min.", "r²SCAN single point, 2 runs (16 atoms, 150 k-points, spin-polarised, light settings): 16 to 17 s each on 16 vCPUs (AMD EPYC).", "r²SCAN relaxation, 2 runs (8 atoms): 9 s (392 k-points, 6 steps) and 14 s (810 k-points, 5 steps) on 16 vCPUs (AMD EPYC).", "r²SCAN single point with band energies (8 atoms, 450 k-points, bands at 366 k-points): 11 s on 16 vCPUs (AMD EPYC).", "Together these used 28 vCPU-minutes."]}}